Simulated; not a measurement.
{"formula": "Ni10Ga3Al3", "space_group": "Pm", "property": "plasma frequency and Fermi velocity", "method": {"name": "r²SCAN", "program": "The DFT code and BoltzTraP2 26.3.1", "known_error": "In our tests on 28 metals, its plasma frequencies missed the measured ones by 13% in the median and were mostly too high, most of all in the magnets Fe and FeSn, at 1.7 and 2.6 times the measured."}, "notes": ["BoltzTraP2 interpolated the bands from 2309 irreducible k-points. The sums over the Fermi surface are at 300 K, without spin–orbit coupling. The plasma frequency is Drude's, unscreened. All electrons are taken to have one mean free path λ, which isn't calculated. Correlations that make electrons heavier are left out."], "values": {"plasma_frequency_eV": 3.88, "rms_fermi_velocity_1e5_m_per_s": 3.73, "resistivity_times_mean_free_path_1e-16_ohm_m2": 13.4, "lowest_plasma_frequency_eV": 3.51, "highest_plasma_frequency_eV": 4.28, "resistivity_times_mean_free_path_along_best_axis_1e-16_ohm_m2": 11.5, "resistivity_times_mean_free_path_along_worst_axis_1e-16_ohm_m2": 17.0}, "structure": {"cell": {"a": 4.982, "b": 3.696, "c": 9.965, "beta": 96.09}, "sites": [["Ni", "1a", 0, 0, 0], ["Ni", "1a", 0.001, 0, 0.4992], ["Ni", "1a", 0.0018, 0, 0.2496], ["Ni", "1a", 0.0036, 0, 0.7486], ["Ni", "1a", 0.5014, 0, 0.7499], ["Ni", "1a", 0.5021, 0, 0.2505], ["Ni", "1b", 0.2754, 0.5, 0.3867], ["Ni", "1b", 0.2756, 0.5, 0.8866], ["Ni", "1b", 0.7272, 0.5, 0.1134], ["Ni", "1b", 0.7281, 0.5, 0.6122], ["Ga", "1a", 0.498, 0, 0.0013], ["Ga", "1a", 0.5015, 0, 0.4999], ["Ga", "1b", 0.7825, 0.5, 0.8591], ["Al", "1b", 0.2216, 0.5, 0.1405], ["Al", "1b", 0.2222, 0.5, 0.6385], ["Al", "1b", 0.7816, 0.5, 0.3598]], "relaxed_in": "r²SCAN", "starting_structure": "a calculated one from the Materials Project"}, "ground_state": {"method": "r²SCAN", "program": "dft", "energy_above_hull_meV_per_atom": 1, "magnetic_order": "none"}, "notes_on_the_results": {"notes": ["The plasma frequency is 4.28 eV at 15° from [101], 3.81 along b and 3.51 at 22° from [10−1], with a root mean square of 3.88. On their own k-mesh, these sums have 0.47 states per eV and atom at the Fermi level.", "The resistivity times λ is 11.5 × 10⁻¹⁶ Ω m² at 20° from [101], 12.9 along b and 17.0 at 17° from [10−1], with a harmonic mean of 13.4."]}, "run_times": {"this_property": ["r²SCAN single point with band energies, 11 runs (16 atoms, 252 k-points): from 24 s (bands at 128 k-points) to 63 s (bands at 577 k-points) on 16 vCPUs, summing to 8.9 min.", "BoltzTraP2, band interpolation and Boltzmann transport, 4 runs (16 atoms): from 6 s (8 bands, 128 irreducible k-points) to 31 s (10 bands, 2,309 irreducible k-points) on 4 vCPUs (AMD EPYC), summing to 54 s.", "Together these used 2.4 vCPU-hours."]}}